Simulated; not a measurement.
{"formula": "Cs2HfTe3O12", "space_group": "R-3m", "property": "refractive index and optical absorption", "method": {"name": "r²SCAN by independent particles, moved to HSE06's gap, without excitons, local fields, phonons or spin–orbit coupling", "program": "dft", "known_error": "In our tests on 54 crystals with direct gaps over 1.2 eV, it missed the refractive index measured below the gap by 3% on average, while Abbe numbers were about a quarter too high, and absorption near the edge was often only half the measured."}, "notes": ["If p, d or f levels of Te form a band edge, spin–orbit coupling mixes them, which can brighten a weak or forbidden transition, though not one that parity forbids, and can shrink the spread between polarisations.", "The onsets share the error of HSE06's gap. In our tests on 150 semiconductors to which it gave 1 to 4 eV, HSE06 missed the measured gap by 0.3 eV on average, and was up to about 1 eV too narrow in ionic ones.", "The remaining notes are on the crystal's structure and ground state.", "The gap in r²SCAN is typically 20 to 30% too narrow, by our tests."], "values": {"refractive_index_at_long_wavelengths": 1.86, "electronic_permittivity": 3.47, "refractive_index_at_589_nm": 1.9, "refractive_index_at_589_nm_by_polarisation": {"across c": 1.88, "along c": 1.93}, "birefringence_at_long_wavelengths": 0.042, "birefringence_at_589_nm": 0.048, "abbe_number": 33, "onset_of_direct_absorption_at_1_per_μm_eV": 4.05, "onset_above_band_gap_eV": 0.67, "onset_of_direct_absorption_at_10_per_μm_eV": 4.66, "direct_absorption_at_589_nm_per_μm": 0, "efficiency_of_an_ideal_solar_cell_0.5_μm_thick_by_direct_absorption_percent": 0.0}, "structure": {"cell": {"a": 7.255, "c": 18.166}, "sites": [["Cs", "6c", 0, 0, 0.3737], ["Hf", "3a", 0, 0, 0], ["Te", "9d", 0.5, 0, 0.5], ["O", "18h", 0.1304, 0.8696, 0.1882], ["O", "18h", 0.1331, 0.8669, 0.9337]], "relaxed_in": "r²SCAN", "starting_structure": "a calculated one from the Alexandria database"}, "ground_state": {"method": "r²SCAN", "program": "dft", "energy_above_hull_meV_per_atom": 0, "magnetic_order": "none"}, "notes_on_the_results": {"notes": ["Every transition is moved up by 1.04 eV, which makes the least direct gap 3.86 eV, as in HSE06. The band gap in HSE06 is 3.38 eV, and without phonons nothing is absorbed between the two.", "The transition across r²SCAN's least direct gap, at Γ, is forbidden or nearly so: its Kane energy 2|p|²/m is under 0.01 eV. The first transition at that point whose mean Kane energy is 1 eV or more lies 0.16 eV higher.", "Some polarisation reaches 1 per μm at 3.98 eV, and at 4.22 eV all of them do, a spread of 0.24 eV. By axis, it is first reached at 3.98 eV across c and 4.22 eV along c.", "Up to 11 eV, the mean ε₂, smoothed by 0.1 eV, has peaks of 1.8 at 6.5 eV, 2.7 at 8.5 eV and 4.3 at 10.1 eV."]}, "run_times": {"this_property": ["HSE06 single point with band energies (18 atoms, 50 k-points, bands at 3 k-points): 37 s on 16 vCPUs (AMD EPYC).", "r²SCAN single point with independent-particle optics (18 atoms, 4×4×4 k-mesh, 145 bands, k·p interpolation between the k-points): 1.8 min on 4 vCPUs (Intel Xeon).", "r²SCAN single point with independent-particle optics (18 atoms, 4×4×4 k-mesh, 1 k-point for the optics, 35 empty bands): 19 s on 4 vCPUs (Intel Xeon).", "Together these used 18 vCPU-minutes."]}}